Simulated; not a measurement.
{"formula": "Na3Mn2SbO6", "space_group": "C2/m", "property": "Bader charges", "method": {"name": "r²SCAN+U (U = 1.7 eV on Mn), with Bader's analysis of the density", "program": "our DFT code", "known_error": "In our tests on over 100 crystals, our DFT code's and VASP's mean charges of an element differed by 0.01 e in the median, and by about 0.3 e at most, in perchlorates, where our DFT code's match a calculation with all the electrons."}, "notes": ["A Bader charge is not an oxidation state: in a salt it's usually smaller, and in an alloy it also counts how the atoms share the space.", "Our own script averages the atoms' charges, and gives any maximum of the density on a bond between two like atoms of a non-metal or metalloid to those atoms.", "The values leave out spin–orbit coupling.", "The remaining notes are on the crystal's structure and ground state.", "In our tests on oxides of divalent Mn or Ni, the gap in r²SCAN with a U was mostly too narrow, by up to 1.8 eV.", "r²SCAN+U can choose the wrong magnetic order, or give one to a crystal that really has none."], "structure": {"cell": {"a": 5.502, "b": 9.498, "c": 5.689, "beta": 109.13}, "sites": [["Na", "2a", 0, 0, 0], ["Na", "4g", 0, 0.3285, 0], ["Mn", "4h", 0, 0.1663, 0.5], ["Sb", "2d", 0, 0.5, 0.5], ["O", "4i", 0.2651, 0, 0.7063], ["O", "8j", 0.2224, 0.3471, 0.7102]], "relaxed_in": "r²SCAN+U (U = 1.7 eV on Mn)", "starting_structure": "a measured one from the Crystallography Open Database"}, "values": {"mean_charges_e": {"Na": 0.87, "Mn": 1.49, "Sb": 2.95, "O": -1.42}, "mean_basin_volumes_Å3": {"Na": 7.9, "Mn": 10.2, "Sb": 9.1, "O": 14.5}}, "ground_state": {"method": "r²SCAN+U", "program": "our DFT code", "energy_above_hull_meV_per_atom": 0, "magnetic_order": "antiferromagnetic"}, "run_times": {"this_property": ["Our DFT code, r²SCAN+U single point with Bader charges (12 atoms, 256 k-points, spin-polarised): 23 s on 16 vCPUs (AMD EPYC)."]}}